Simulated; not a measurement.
{"formula": "Ge3AsP2", "space_group": "C2/m", "property": "orbital make-up of the electronic states", "method": {"name": "r²SCAN+rVV10, with Löwdin's projections of the states", "program": "our DFT code", "known_error": "In our tests on 61 crystals, our DFT code and VASP agreed within 0.05 eV on a centre and 1 point on a share nine times in ten, but another choice of orbitals often changes a share by 10 to 60% of itself, and typically moves a centre by 0.1 eV, or by 0.3 for an early metal's d and 0.7 for a metal's p."}, "notes": ["Our DFT code projects the states on free atoms' orbitals, made orthogonal by Löwdin's method, and our own script averages over energy, so counts and shares are approximate.", "A shell's centre is the mean energy of the middle 80% of its filled states, over all its element's atoms, and its marks are the means around their 10% and 90% points. Its count includes its share of the bonds, so a formally empty shell has one too.", "Energies are from the valence-band top, and states are counted down to −17 eV. A shell may have gaps between its marks, so its centre is a mean and needn't be a level. Weight in a distant band can pull a mark far out, and the centre too.", "The shares of the highest filled and the lowest empty state are means over any states that are degenerate with them. Those within 0.3 eV can differ, since a flatter band nearby can outweigh that state.", "The rest of the states lies in shells that aren't named, such as most elements' outer s, or in no orbital, as between the atoms."], "caution": "The crystal's structure or ground state is in some doubt; see the notes after the results.", "structure": {"cell": {"a": 15.792, "b": 3.677, "c": 9.457, "beta": 103.54}, "sites": [["Ge", "4i", 0.0686, 0, 0.0932], ["Ge", "4i", 0.2584, 0, 0.7122], ["Ge", "4i", 0.3699, 0, 0.5701], ["As", "4i", 0.032, 0, 0.3353], ["P", "4i", 0.3371, 0, 0.3158], ["P", "4i", 0.346, 0, 0.9484]], "relaxed_in": "r²SCAN+rVV10", "starting_structure": "a calculated one, made by putting other elements into a structure from the Materials Project or the Crystallography Open Database and relaxing it with the learned potential PET-OMat"}, "values": {"filled_shells": {"Ge 4s": {"electrons_per_atom": 1.3, "centre_eV": -9.69, "lower_mark_eV": -13.6, "upper_mark_eV": -5.1}, "Ge 4p": {"electrons_per_atom": 2.5, "centre_eV": null, "lower_mark_eV": null, "upper_mark_eV": -1.8}, "As 4s": {"electrons_per_atom": 1.7, "centre_eV": -10.72, "lower_mark_eV": -13.5, "upper_mark_eV": -4.2}, "As 4p": {"electrons_per_atom": 3.4, "centre_eV": -3.39, "lower_mark_eV": -7.9, "upper_mark_eV": -1.5}, "P 3p": {"electrons_per_atom": 3.5, "centre_eV": -3.7, "lower_mark_eV": -8.3, "upper_mark_eV": -1.6}}, "shares_within_0.3_eV_of_the_valence_band_top_percent": {"P 3p": 36, "Ge 4p": 25, "As 4p": 21, "Ge 4s": 5, "As 4s": 3, "the rest": 9}, "shares_within_0.3_eV_of_the_conduction_band_bottom_percent": {"Ge 4s": 26, "P 3p": 25, "Ge 4p": 22, "As 4p": 13, "As 4s": 2, "the rest": 12}, "shares_of_the_highest_filled_state_percent": {"P 3p": 33, "As 4p": 25, "Ge 4p": 24, "Ge 4s": 5, "As 4s": 2, "the rest": 10}, "shares_of_the_lowest_empty_state_percent": {"Ge 4s": 32, "P 3p": 25, "Ge 4p": 17, "As 4p": 11, "As 4s": 4, "the rest": 10}}, "ground_state": {"method": "r²SCAN+rVV10", "program": "our DFT code", "energy_above_hull_meV_per_atom": 1, "magnetic_order": "none"}, "notes_on_the_results": {"notes": ["Part of Ge 4p lies far down, among the s bands, which pull its lower mark down to −11.7 eV, and can pull its centre too, which comes out at −4.95 eV, so neither is given as a value.", "The remaining notes are on the crystal's structure and ground state.", "At its size, the gap in r²SCAN+rVV10 is typically 20 to 40% too narrow, by our tests, and can be under half the real one."]}, "run_times": {"this_property": ["Our DFT code, r²SCAN+rVV10 single point with density of states (12 atoms, 256 k-points, 1,536-point k-mesh for the density of states): 50 s on 16 vCPUs (AMD EPYC)."]}}